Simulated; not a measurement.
{"formula": "ZrPd8Ga2", "space_group": "C2/m", "property": "optical response and colour of a metal", "method": {"name": "r²SCAN", "program": "dft", "known_error": "In our tests on 21 metals, its reflectance near 633 nm missed the measured one by 4 percentage points in the median, but by 19 to 28 in copper, TiN and AuAl₂, and in an earlier test by 38 in VN."}, "notes": ["The spectrum is that of independent particles, without local fields or spin–orbit coupling. The free electrons' damping isn't calculated, but taken as 0.1 eV. The transitions between bands are smeared by 0.1 eV, and their lifetimes, which would smooth peaks and dips, are left out.", "A reflectance is a flat surface's at normal incidence, and the colour is that of its mirror reflection in daylight. They and ε are means over polarisations. The film is free-standing and has that mean ε, and the sunlight is AM1.5G. The sphere is far smaller than the wavelength, and a value for a range is a mean over photon energy.", "The lowest plasmon is taken as the first energy at which ε₁ rises through zero with an ε₂ under 2, or under 5 if that zero is sharp."], "values": {"unscreened_plasma_energy_of_free_electrons_eV": 3.7, "least_unscreened_plasma_energy_over_polarisations_eV": 3.22, "polarisation_of_plasmon_and_onset": "in the direction in which the crystal conducts best", "lowest_plasmon_eV": null, "interband_onset_eV": null, "reflectance_percent": {"450 nm": 56, "550 nm": 55, "633 nm": 55, "650 nm": 55}, "permittivity_at_633_nm": {"ε1": -0.06, "ε2": 22}, "interband_ε2": {"0.5 eV": 87, "0.75 eV": 54, "1 eV": 41, "1.25 eV": 30, "1.5 eV": 23, "2 eV": 21, "3 eV": 15, "5 eV": 7.2}, "plasmonic_quality_−ε1/ε2_at_633_nm": 0.0, "colour_CIELAB": {"L*": 79, "a*": 0, "b*": -1, "C*": 1}, "sunlight_absorbed_by_an_opaque_piece_percent": 39, "daylight_through_a_10_nm_film_percent": 21, "width_of_hyperbolic_range_eV": 0.0, "absorption_of_a_small_sphere_in_water_um2_per_um3": {"400 to 700 nm": 14, "700 to 1350 nm": 5.2}, "mean_interband_ε2_from_800_to_2500_nm": 43}, "structure": {"cell": {"a": 13.866, "b": 4.091, "c": 6.423, "beta": 112.48}, "sites": [["Zr", "2a", 0, 0, 0], ["Pd", "4i", 0.1075, 0, 0.4673], ["Pd", "4i", 0.1789, 0, 0.9309], ["Pd", "4i", 0.3453, 0, 0.7783], ["Pd", "4i", 0.4619, 0, 0.2703], ["Ga", "4i", 0.2887, 0, 0.3388]], "relaxed_in": "r²SCAN", "starting_structure": "a calculated one from the Alexandria database"}, "ground_state": {"method": "r²SCAN", "program": "dft", "energy_above_hull_meV_per_atom": 75, "magnetic_order": "none"}, "notes_on_the_results": {"notes": ["The free electrons' plasma energy is 3.70 eV (4.0 along b, 3.8 at 54° from c and 3.2 at 31° from a). The plasmon is given for light polarised in the direction in which the crystal conducts best. That polarisation's ε₁ first rises through zero at 1.80 eV, but with an ε₂ of 20 that is too damped to count as a plasmon. That polarisation has no plasmon up to 24 eV.", "For light polarised in the direction in which the crystal conducts best, the ε₂ of the transitions between bands is already over 1 at 0.3 eV, the lowest energy that is looked at, so no onset is given.", "At 633 nm, by axis, ε is −4.0 + 24i at 36° from a, 1.4 + 20i along b and 2.4 + 21i at 13° from c. Depending on the polarisation, the reflectance runs from 53 to 59%, a contrast of 7 points by the unrounded values.", "The absorption of a small sphere of it in water has no strong, clear peak between 0.5 and 5 eV, but rises to 71 μm² per μm³ by 5 eV. The sphere's plasmon needs ε₁ near −3.5 and a small ε₂.", "From 1.60 eV to 2.79 eV, ε₁ is negative for one polarisation and positive for another. But to count as hyperbolic it has to be larger in size than ε₂ in both, and no such range is 0.05 eV wide. Within that stretch it comes nearest at 2.00 eV, where ε is −4.2 + 23i at 35° from a and 2.5 + 21i at 12° from c."]}, "run_times": {"this_property": ["r²SCAN single point with independent-particle optics (11 atoms, 384 k-points, 190 bands, k·p interpolation between the k-points): 58 s on 16 vCPUs (AMD EPYC)."]}}